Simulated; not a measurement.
{"formula": "Tb4GaSbS9", "space_group": "Aea2", "property": "relaxed structure and ground state", "method": {"name": "vdW-DF2", "program": "VASP 6.6.1", "in_general": "The crystal is relaxed with density functional theory in VASP, a plane-wave PAW code, using vdW-DF2, a nonlocal van der Waals functional, with spin. DFT starts from a learned potential's guess (PET-MAD or PET-OMat) where that lies near the starting structure, and from the starting structure too where the guess goes far. A few collinear magnetic orders are tried wherever a moment survives, and the relaxation keeps the starting symmetry unless such an order lowers it. All this is at 0 K, for perfectly ordered crystals, without zero-point energy, spin–orbit coupling or a Hubbard U. VASP gives the energies, forces and stresses, and our own optimiser moves the atoms and the cell, with the stress corrected for the finite cutoff.", "caveats": ["Holding 4f in the core can leave false steps in formation energy against La and Lu, which keep it in the valence. We haven't measured them in vdW-DF2. A frozen 4f shell overstates the lanthanides' contraction. In our r²SCAN tests against measured cells, insulators' volumes were typically 2% too large with Pr or Nd and 1 to 2% too small with Dy to Tm, against 0.5% too large with Y, La or Lu.", "Our PAW files hold the 4f electrons of Tb in the core, as those of a trivalent ion, so its 4f moments and levels are left out unless a method treats that shell by name."]}, "notes": ["Tb is calculated as trivalent, with its 4f electrons held in the core, so their moment and levels are left out.", "Holding 4f in the core can leave false steps in formation energy against La and Lu, which keep it in the valence. We haven't measured them in vdW-DF2. A frozen 4f shell overstates the lanthanides' contraction. In our r²SCAN tests against measured cells, insulators' volumes were typically 2% too large with Pr or Nd and 1 to 2% too small with Dy to Tm, against 0.5% too large with Y, La or Lu."], "structure": {"cell": {"a": 13.922, "b": 14.336, "c": 14.545}, "sites": [["Tb", "8b", 0.0971, 0.169, 0], ["Tb", "8b", 0.1037, 0.1094, 0.4557], ["Tb", "8b", 0.1918, 0.1632, 0.72], ["Tb", "8b", 0.1924, 0.3888, 0.4915], ["Ga", "8b", 0.0876, 0.3934, 0.226], ["Sb", "8b", 0.1151, 0.4218, 0.763], ["S", "4a", 0, 0, 0.0062], ["S", "4a", 0, 0, 0.6315], ["S", "8b", 0.0196, 0.1914, 0.8166], ["S", "8b", 0.0716, 0.2559, 0.5734], ["S", "8b", 0.0837, 0.0949, 0.2592], ["S", "8b", 0.0993, 0.4104, 0.9358], ["S", "8b", 0.1871, 0.2988, 0.132], ["S", "8b", 0.1948, 0.4836, 0.3152], ["S", "8b", 0.2447, 0.2295, 0.3889], ["S", "8b", 0.2453, 0.0571, 0.0702]], "relaxed_in": "vdW-DF2", "starting_structure": "a measured one from the Crystallography Open Database", "before_relaxation": {"space_group": "Aea2", "cell": {"a": 13.53, "b": 13.85, "c": 14.05}, "sites": [["Tb", "8b", 0.1008, 0.1716, 0], ["Tb", "8b", 0.1036, 0.1113, 0.4472], ["Tb", "8b", 0.1824, 0.1658, 0.7167], ["Tb", "8b", 0.1864, 0.3908, 0.4897], ["Ga", "8b", 0.0919, 0.3949, 0.2266], ["Sb", "8b", 0.1129, 0.4203, 0.7594], ["S", "4a", 0, 0, 0.0079], ["S", "4a", 0, 0, 0.6345], ["S", "8b", 0.0088, 0.1957, 0.8211], ["S", "8b", 0.0681, 0.2531, 0.5738], ["S", "8b", 0.0814, 0.0941, 0.2491], ["S", "8b", 0.0994, 0.4105, 0.9327], ["S", "8b", 0.1901, 0.3014, 0.1312], ["S", "8b", 0.1971, 0.4887, 0.3149], ["S", "8b", 0.2458, 0.2342, 0.3837], ["S", "8b", 0.2489, 0.0573, 0.0688]]}}, "values": {"volume_Å3_per_atom": 24.19, "density_g_per_cm3": 5.11, "formation_energy_eV_per_atom": -1.682, "band_gap_eV": 2.11, "least_direct_gap_eV": 2.11, "magnetic_order_without_4f_moments": "none"}, "measured": ["Measured at an unlisted temperature: a = 13.530 Å, b = 13.850 Å and c = 14.050 Å (Chen et al., Journal of the American Chemical Society, 2011; COD 4105842). The relaxed volume is 10.3% larger. In the measured cell, the relaxed fractional coordinates put every atom within 0.19 Å of its measured place."], "notes_on_the_results": {"notes": ["Relaxed Tb₄GaSbS₉: space group Aea2, 60 atoms in the primitive cell, 24.19 Å³ per atom, 5.11 g/cm³", "Neighbours: Tb1 has 7 S (6 at 2.78 to 2.95 and 1 at 3.59 Å) [2 more S at 3.92 to 4.02 Å]. Tb2 has 7 S (6 at 2.75 to 2.88 and 1 at 3.33 Å) [2 more S at 3.90 to 3.91 Å]. Tb3 has 8 S (7 at 2.78 to 3.32 and 1 at 3.78 Å). Tb4 has 7 S at 2.77 to 3.12 Å. Ga has 4 S at 2.33 to 2.39 Å [GaS₄ tetrahedron, angles 105 to 114°]. Sb has 4 S at 2.52 to 2.89 Å [SbS₄, all to one side, with angles of 81 to 161°]. S1 has 4 Tb (2 at 2.78 and 2 at 3.12 Å, the nearest two 176° apart). S2 has 2 Ga at 2.39 Å (110° apart) and 4 Tb (2 at 3.33 and 2 at 3.78 Å). S3 has 1 Ga at 2.33 Å and 2 Tb at 2.81 and 2.90 Å. S4 has 4 Tb at 2.75 to 3.02 Å. S5 has 2 Sb at 2.52 and 2.78 Å and 2 Tb at 2.88 and 3.32 Å. S6 has 1 Sb at 2.53 Å and 4 Tb (3 at 2.86 to 3.03 and 1 at 3.59 Å). S7 has 1 Ga at 2.37 Å and 3 Tb (1 at 2.87, 1 at 2.94 and 1 at 2.95 Å). S8 has 1 Ga at 2.36 Å, 1 Sb at 2.89 Å and 2 Tb at 2.90 and 2.92 Å. S9 and S10 have 4 Tb at 2.77 to 2.87 Å. The shortest Tb–Sb distance is 3.89 Å, Ga–Ga 3.91 Å, Sb–Sb 3.91 Å and Tb–Ga 3.98 Å.", "Formation energy: −1.682 eV per atom, from hcp Tb (space group P6_3/mmc), α-Ga (space group Cmce), rhombohedral Sb (space group R-3m) and orthorhombic S₈ (space group Fddd).", "Magnetism: no moments survive from a start with parallel spins. Tb's 4f moment is left out, since its 4f electrons are held in the core.", "Band gap (vdW-DF2): 2.11 eV, direct, at the zone-boundary point k = (0, 0, 1). Here k is in the reciprocal axes of the conventional cell."]}, "run_times": {"this_calculation": ["The learned potential PET-OMat, first guess at the structure, which DFT may not use (60 atoms): 9 s on 4 vCPUs (AMD EPYC).", "VASP, vdW-DF2 single point, 2 runs (60 atoms): 10 min (4 k-points, spin-polarised, light settings) and 16 min (16 k-points) on 32 vCPUs.", "The learned potential PET-OMat, finite-difference Hessian to precondition DFT's relaxation (60 atoms): 16 s on 4 vCPUs (Intel Xeon).", "VASP, vdW-DF2 relaxation (60 atoms, 4 k-points, 6 steps): 28 min on 32 vCPUs (Intel Xeon).", "VASP, vdW-DF2 single point with band energies (60 atoms, 8 k-points, bands at 38 k-points): 35 min on 32 vCPUs (AMD EPYC).", "Together these used 48 vCPU-hours."]}}